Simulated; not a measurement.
{"formula": "Cu2CoSnS4", "space_group": "I-42m", "property": "the optical frequencies, with the atoms that move in each", "method": {"name": "lattice dynamics at Γ, starting from the crystal as relaxed in rVV10", "program": "VASP 6.6.1", "run_in": "rVV10", "as_run": ["VASP calculated the vibrations at Γ from displacements in rVV10, for the relaxed crystal, in its magnetic order and averaged over that order's domains."], "in_general": "The harmonic frequencies at the zone centre of the primitive cell are calculated in the ground state's own method and magnetic order, for a metal or an insulator. They leave out the longitudinal shift, anharmonicity and the rest of the zone, so they can't show that a crystal is stable. Against 15 or more crystals' measurements, r²SCAN's and HSE06's highest frequency was typically 2 or 3% off, more if soft. Our DFT code gives the force constants, or VASP the forces on displaced atoms, from which our own scripts take them. The scripts impose the crystal's symmetry and the acoustic sum rule, and find the modes.", "caveats": ["The ground state's runs didn't search the filling of the open d or f shell, so a state of lower energy, perhaps with a gap, may have been missed."]}, "notes": ["VASP calculated the vibrations at Γ from displacements in rVV10, for the relaxed crystal, in its magnetic order and averaged over that order's domains."], "values": {"lowest_optical_vibration_at_Γ_in_cm⁻¹": 77, "highest_vibration_at_Γ_without_the_longitudinal_shift_in_cm⁻¹": 311}, "structure": {"cell": {"a": 5.448, "c": 10.777}, "sites": [["Cu", "4d", 0, 0.5, 0.25], ["Co", "2a", 0, 0, 0], ["Sn", "2b", 0, 0, 0.5], ["S", "8i", 0.2305, 0.2305, 0.1313]], "relaxed_in": "rVV10", "starting_structure": "a measured one from the Crystallography Open Database"}, "notes_on_the_results": {"notes": ["Optical vibrations at Γ in cm⁻¹, each with the element that has the largest share of its kinetic energy: 77 (×2, 48% Cu), 81 (90% Cu), 102 (×2, 57% Cu), 103 (50% Sn), 154 (67% Cu), 160 (×2, 42% Cu), 241 (100% S), 244 (×2, 74% S), 267 (100% S), 289 (90% S), 291 (×2, 83% S), 293 (62% S), 297 (100% S), 301 (×2, 76% S), 311 (81% S). In a polar crystal these are the transverse frequencies.", "Each element's frequency in cm⁻¹, if one of its atoms moved in every primitive cell, all in step, with the other atoms held, as a root mean square over sites and directions: Cu 130, Co 191, Sn 147 and S 259. The root mean square of all the frequencies at Γ, with the three acoustic ones as zero, is 212 cm⁻¹."]}, "run_times": {"this_calculation": ["VASP, rVV10 forces in one displaced cell for Γ phonons, 26 runs (16 atoms, 288 k-points, spin-polarised): 33 min to 1.7 h each on 16 vCPUs, summing to 24 h."]}}